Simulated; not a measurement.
{"formula": "La2W3O12", "space_group": "C2/c", "property": "barrier to an ion's migration", "of": {"ion": "La", "charge": 3, "mechanism": "vacancy", "path": "the easiest"}, "method": {"name": "HSE06 in a supercell, on paths from nudged elastic bands in the learned potential PET-MAD", "program": "The DFT code, with UPET 0.3.1 and ASE 3.30 for the paths", "known_error": "In our tests on 21 barriers of charged defects in insulators, nearly all of them vacancies, HSE06 missed the measured one by 0.16 eV on average and was too low in 17, where r²SCAN missed by 0.13 eV; none of those had a charge of over 2, for which supercells err more."}, "notes": ["The barrier is the least energy, above the lowest form of one isolated vacancy, at which the hops that were found join into an endless path. The energy to make the vacancy, its binding to other defects, and zero-point motion are left out.", "The supercell has 68 atoms and repeats every 7.9 Å, with the crystal's lattice held. The vacancy is made by removing La³⁺, against a uniform background charge, so no polaron goes with it. A real vacancy may take a lower charge than that. The lattice is r²SCAN's, and HSE06's own could give another barrier. The potential has no notion of charge, so its own energies may be those of another charge.", "The potential's own figures come from structures that the learned potential PET-MAD relaxed and DFT didn't. The potential was trained on r²SCAN, and has no notion of charge.", "HSE06 samples the supercell's whole zone with one special k-point.", "The search follows a limited number of forms and hops, and can miss a lower path.", "Fixed settings of the search for hops, unless a run says otherwise: BFGS relaxes the defect's forms to 0.015 eV/Å or for 150 steps, whichever comes first. Each hop is first relaxed halfway along, in up to 5 of the roomiest ways past the atoms in between. Only hops that may bear on a barrier, and a few more, get a band, by one of those ways. Another way gets one only if its middle lies below that band's top, so a lower way can be missed. A band starts with 5 to 9 images between its ends, and has springs of 1 eV/Å² and the improved tangent. FIRE moves it to 0.3 eV/Å or for 25 steps, and then, with its top image climbing and looser limits for the others, to 0.04 eV/Å or for 80 steps. A band that passes a resting place is split there. A top image that hasn't settled is then moved on its own, by BFGS. A hop is given up if its ends relax to other places, if over 0.12 eV/Å is left on its top image, or if an atom jumps over 2.2 Å between images. In a larger cell BFGS relaxes each form and saddle to 0.01 eV/Å or for 110 steps, with a saddle kept from moving along its unstable mode, or along its band if none is found. It counts as lost there if its fastest atom's distance to one of its 4 nearest neighbours changes by over 0.3 Å. Any band still running 120 minutes into the search is stopped, and so is any relaxation at 180 minutes.", "Fixed settings of the denser bands in PET-MAD: up to 12 hops that still have no saddle, and may decide the easiest path or the barrier that was asked for, get such bands from two starts, and keep the lower. Those have 7 to 35 images between their ends, whatever number the run has set, and springs of 5 eV/Å². FIRE moves them whole for up to 250 steps, and only then do their top images climb, by BFGS. They are given up 220 minutes into the search, and in this potential the search's other two limits on time are 180 minutes longer than usual.", "Fixed settings of DFT's correction of a hop: it takes up to 10 quasi-Newton steps, which start from the potential's force constants and move no atom over 0.2 Å. They end once the next is predicted to change the energy by under 0.02 eV, or 0.06 after the last that is allowed, and that change is added. A saddle whose first forces reach 0.15 eV/Å (rms) is also tested by a step off it, if any step is left. HSE06 takes its own such steps after the semilocal functional's, from that one's geometry and force constants wherever it has settled the cell.", "The values leave out spin–orbit coupling.", "The remaining notes are on the crystal's structure and ground state.", "In a wide-gap oxide of Ti, V, Nb, Ta, Mo or W, the gap in r²SCAN is typically 0 to 15% below the measured edge of absorption, by our tests."], "caution": "Some of these results are doubtful; see the notes after them.", "structure": {"cell": {"a": 7.902, "b": 11.846, "c": 11.717, "beta": 109.42}, "sites": [["La", "8f", 0.1816, 0.1264, 0.096], ["W", "4e", 0, 0.8819, 0.25], ["W", "8f", 0.1543, 0.3537, 0.5464], ["O", "8f", 0.0123, 0.0404, 0.8853], ["O", "8f", 0.0685, 0.3001, 0.9617], ["O", "8f", 0.1179, 0.2126, 0.4266], ["O", "8f", 0.1373, 0.4613, 0.4413], ["O", "8f", 0.1909, 0.2043, 0.7803], ["O", "8f", 0.219, 0.4223, 0.69]], "relaxed_in": "r²SCAN", "starting_structure": "a calculated one from the Materials Project"}, "values": {"barrier_eV": 1.5, "path_crosses_the_crystal": "along a", "hops_calculated_in_DFT": [{"between": "two La sites", "length_Å": 5.13, "direction": "along [201]", "saddle_above_the_lowest_form_eV": 1.32}, {"between": "two La sites", "length_Å": 5.31, "direction": "in the ac plane", "saddle_above_the_lowest_form_eV": 1.5}], "neighbours_of_the_moving_ion": {"at_the_limiting_saddle": "6 O at 2.31 to 2.67 Å and 3 W at 3.21 to 3.61 Å", "nearest_other_atom_there": "O at 3.25 Å", "nearest_O_there_had_they_not_moved": "1.91 to 3.14 Å", "nearest_O_when_it_is_on_its_lattice_site": "8 at 2.43 to 2.59 Å"}, "by_the_learned_potential_alone": {"barrier_without_size_correction_eV": 1.69, "energies_along_the_limiting_hop_without_size_correction_eV": [0.01, 0.15, 0.95, 1.69, 1.46, 1.42, 1.55, 1.69, 0.91, 0.14, 0.0], "limiting_hop_bows_by_Å": 0.4}}, "ground_state": {"method": "r²SCAN", "program": "dft", "energy_above_hull_meV_per_atom": 0, "magnetic_order": "none"}, "notes_on_the_results": {"notes": ["The search tries no hop longer than 5.4 Å, and the 1.50 eV hop is nearly that long, so it may have missed a lower path.", "The barrier isn't corrected for the strain between the defect and its periodic copies, which is often worth 0.1 eV. The potential's correction, from a cell of 272 atoms (16.2 Å), wasn't applied, since not every form and saddle could be followed into that cell. By a sum over point charges, the charge's interaction with its copies makes the barrier too high by about 2.5 eV divided by the static permittivity, which wasn't calculated.", "In the potential, and before any correction for the cell's size, the limiting hop has a resting place on the way, 0.28 eV below the saddle.", "For comparison, r²SCAN by the DFT code puts the limiting saddle 1.59 eV above the same form of the vacancy, in the same supercell, where HSE06 has 1.50.", "On the vacancy as r²SCAN had relaxed it, HSE06 found forces of 0.38 eV/Å (rms), and took 2 steps, which moved atoms by up to 0.13 Å. On the saddle as r²SCAN had relaxed it, HSE06 found forces of 0.37 eV/Å (rms), and took 5 steps, which moved atoms by up to 0.23 Å.", "Of 4 candidate hops, the potential has a finished band for each. With no correction for the cell's size, it has the limiting hop's top at 1.69 eV. The lowest hops that this calculation left to the potential are one of 4.05 Å, with its top at 2.12 eV; one of 4.24 Å, at 3.23 eV.", "HSE06's barrier was sought only for the easiest path. In the semilocal functional, the easiest path takes 1.59 eV, and joining hops into one network in all three directions takes 3.03 eV, by a calculation that rests partly on structures which only the potential relaxed.", "In the supercell the potential has 1.69 eV for the saddle that limits its own easiest path, and on the same structures, with no atom moved, a second potential, PET-OMat, has 1.57 eV."]}, "run_times": {"this_property": ["HSE06 single point, 13 runs: from 19 s (34 atoms, 9 k-points) to 48 s (67 atoms, 1 k-point, charged cell) on 16 vCPUs (AMD EPYC), summing to 8.7 min.", "r²SCAN single point, 7 runs: from 12 s (34 atoms, 9 k-points) to 26 s (67 atoms, 1 k-point, charged cell) on 4 vCPUs (AMD EPYC), summing to 2.5 min.", "The learned potential PET-MAD, relaxations and nudged elastic bands for a vacancy's hops, then single points of the smaller cell in PET-OMat (67 atoms, at least 4 paths, minima and saddles relaxed again with 271 atoms): 18 min on 16 vCPUs (Intel Xeon).", "The learned potential PET-MAD, finite-difference Hessian to precondition DFT's steps, 3 runs (67 atoms): 54 to 69 s each on 4 vCPUs, summing to 3.0 min.", "r²SCAN single point, 3 runs (67 atoms, 1 k-point, charged cell): 22 to 24 s each on 4 vCPUs (AMD EPYC), summing to 68 s.", "Together these used 7.4 vCPU-hours."]}}